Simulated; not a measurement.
{"series": "a molecule that passivates one dangling bond and frees an H atom (at H98, a dangling bond on Ge, backed by three Ge) in a stack of GeO₂ on Ge(001), by the molecule", "what_changes": "the molecule", "about": "These values are gathered from the members' own records, and the series may have further members that aren't given here. A pair of members is compared in the methods that have both. The methods disagree on it if two put it in opposite orders, each by more than any stated margin, and it's otherwise too close to tell if one is within that margin. Signs are counted likewise. A percentage is null where the mean size is within the margin. Agreement between methods doesn't show that they're right.", "quantities": [{"quantity": "the barrier from the start, in eV", "methods_and_checks": ["Plane-wave PAW DFT, with waves that fade out about a cutoff of 510 eV and end at 561, the one k-point (¼, ¼, ¼) and 0.01 eV of Gaussian smearing. A learned potential proposed each route, and r²SCAN and HSE06 each relaxed its ends and its elastic band, unless a member's note says otherwise. The other hybrids are single points on HSE06's path, and the other functionals on r²SCAN's. Each member has its own lowest route, so the partner atoms can differ, as well as what the series changes. A route has a start and an end. Each is this route's own local minimum, with the reactants or the products side by side, and their lowest form can lie well under it. A site alone was relaxed once from the clean stack's structure, with no search for lower forms. Against 10 measured activation energies of H₂'s reaction with dangling bonds and of the H's loss, with zero-point terms, HSE06 was 0.35 eV off on average (16% of their size). That missed our marks, but beat predicting no change between like cases. The others' mean misses were: HISS 0.36 eV (17%), r²SCAN 0.39 eV (18%). At the Si and Ge of a channel, its barriers counted from H₂ in the gas were on average 0.33 eV too low (21%), and its energies to free an H atom 0.48 eV too high (18%). Some of the measured barriers count from H₂ dissolved in the oxide, which could move that first error by 0.1 eV (6%) either way. Those are all in Si, SiGe, SiC or SiO₂, and no other material's, passivant's or step's energy was checked."], "members": [{"member": "HCl", "note": "In HSE06 and r²SCAN the program warned that an end may lie above its minimum, which would make the barrier from it too low. In HSE06 and r²SCAN an atom over 5 Å away moves by over 0.4 Å between the ends, so the energies may include a change in the stack itself.", "HSE06": 1.55, "HISS": 1.53, "r²SCAN": 1.48, "r²SCAN+rVV10": 1.47, "RPBE": 1.69}, {"member": "HF", "note": "In HSE06 the path from the end has to climb at least 0.32 eV out of a well past the top, which is more than its barrier. So no rate is given that way. In HSE06 the path passes a well of at least 0.32 eV, so it is more than one step, and only one of its tops was climbed. In r²SCAN an atom over 5 Å away moves by over 0.4 Å between the ends, so the energies may include a change in the stack itself. In r²SCAN the end lies under 0.03 eV below the top, and so is hardly a minimum."}, {"member": "H₂", "note": "In r²SCAN the end lies under 0.03 eV below the top, and so is hardly a minimum.", "HSE06": 1.47, "HISS": 1.4, "LC-ωPBE": 1.29, "r²SCAN": 1.47, "r²SCAN+rVV10": 1.46, "RPBE": 1.72}]}, {"quantity": "the reverse barrier, in eV", "methods_and_checks": ["Plane-wave PAW DFT, with waves that fade out about a cutoff of 510 eV and end at 561, the one k-point (¼, ¼, ¼) and 0.01 eV of Gaussian smearing. A learned potential proposed each route, and r²SCAN and HSE06 each relaxed its ends and its elastic band, unless a member's note says otherwise. The other hybrids are single points on HSE06's path, and the other functionals on r²SCAN's. Each member has its own lowest route, so the partner atoms can differ, as well as what the series changes. A route has a start and an end. Each is this route's own local minimum, with the reactants or the products side by side, and their lowest form can lie well under it. A site alone was relaxed once from the clean stack's structure, with no search for lower forms. Against 10 measured activation energies of H₂'s reaction with dangling bonds and of the H's loss, with zero-point terms, HSE06 was 0.35 eV off on average (16% of their size). That missed our marks, but beat predicting no change between like cases. The others' mean misses were: HISS 0.36 eV (17%), r²SCAN 0.39 eV (18%). At the Si and Ge of a channel, its barriers counted from H₂ in the gas were on average 0.33 eV too low (21%), and its energies to free an H atom 0.48 eV too high (18%). Some of the measured barriers count from H₂ dissolved in the oxide, which could move that first error by 0.1 eV (6%) either way. Those are all in Si, SiGe, SiC or SiO₂, and no other material's, passivant's or step's energy was checked."], "members": [{"member": "HCl", "note": "In HSE06 and r²SCAN the program warned that an end may lie above its minimum, which would make the barrier from it too low. In HSE06 and r²SCAN an atom over 5 Å away moves by over 0.4 Å between the ends, so the energies may include a change in the stack itself.", "HSE06": 0.32, "HISS": 0.39, "LC-ωPBE": 0.59, "r²SCAN": 0.25, "r²SCAN+rVV10": 0.26, "RPBE": 0.25}, {"member": "HF", "note": "In HSE06 the path from the end has to climb at least 0.32 eV out of a well past the top, which is more than its barrier. So no rate is given that way. In HSE06 the path passes a well of at least 0.32 eV, so it is more than one step, and only one of its tops was climbed. In r²SCAN an atom over 5 Å away moves by over 0.4 Å between the ends, so the energies may include a change in the stack itself. In r²SCAN the end lies under 0.03 eV below the top, and so is hardly a minimum.", "HSE06": 0.03, "HISS": 0.06, "LC-ωPBE": 0.08, "r²SCAN": 0.01, "r²SCAN+rVV10": 0.01, "RPBE": 0.01}, {"member": "H₂", "note": "In r²SCAN the end lies under 0.03 eV below the top, and so is hardly a minimum.", "HSE06": 0.04, "HISS": 0.07, "LC-ωPBE": 0.1, "r²SCAN": 0.01, "r²SCAN+rVV10": 0.01, "RPBE": 0.02}, {"member": "H₂O", "note": "In HSE06 and r²SCAN the step between the relaxed ends differs from its name, as Ge93–O194 is bonded at both ends. In HSE06 and r²SCAN the H that is given off ends bonded to Ge89, and not as a free atom. In HSE06 the program warned that an end may lie above its minimum, which would make the barrier from it too low. In HSE06 and r²SCAN an atom over 5 Å away moves by over 0.4 Å between the ends, so the energies may include a change in the stack itself. In HSE06 the path passes a well of at least 0.38 eV, so it is more than one step, and only one of its tops was climbed. In HSE06 the path dips at least 0.22 eV under its end on that side of the top, so the barrier from that dip is higher.", "HSE06": 0.38, "HISS": 0.52, "LC-ωPBE": 0.64, "r²SCAN": 0.39, "r²SCAN+rVV10": 0.39, "RPBE": 0.27}], "agreement": {"margin": 0.05, "all methods": {"on_each_member's_sign": {"agree": 2, "disagree": 0, "too_close_to_tell": 2}, "on_each_pair's_order": {"agree": 4, "disagree": 0, "too_close_to_tell": 2}}, "HISS against HSE06": {"on_each_member's_sign": {"agree": 2, "disagree": 0, "too_close_to_tell": 2}, "on_each_pair's_order": {"agree": 5, "disagree": 0, "too_close_to_tell": 1}, "mean_difference": 0.0675, "mean_absolute_difference_as_percent_of_the_mean_size": 35.1, "mean_absolute_difference_in_changes_between_members_as_percent_of_their_mean_size": 27.8}, "LC-ωPBE against HSE06": {"on_each_member's_sign": {"agree": 2, "disagree": 0, "too_close_to_tell": 2}, "on_each_pair's_order": {"agree": 4, "disagree": 0, "too_close_to_tell": 2}, "mean_difference": 0.16, "mean_absolute_difference_as_percent_of_the_mean_size": 83.1, "mean_absolute_difference_in_changes_between_members_as_percent_of_their_mean_size": 64.7}, "r²SCAN against HSE06": {"on_each_member's_sign": {"agree": 2, "disagree": 0, "too_close_to_tell": 2}, "on_each_pair's_order": {"agree": 5, "disagree": 0, "too_close_to_tell": 1}, "mean_difference": -0.0275, "mean_absolute_difference_as_percent_of_the_mean_size": 16.9, "mean_absolute_difference_in_changes_between_members_as_percent_of_their_mean_size": 18.8}, "r²SCAN+rVV10 against HSE06": {"on_each_member's_sign": {"agree": 2, "disagree": 0, "too_close_to_tell": 2}, "on_each_pair's_order": {"agree": 5, "disagree": 0, "too_close_to_tell": 1}, "mean_difference": -0.025, "mean_absolute_difference_as_percent_of_the_mean_size": 15.6, "mean_absolute_difference_in_changes_between_members_as_percent_of_their_mean_size": 16.5}, "RPBE against HSE06": {"on_each_member's_sign": {"agree": 2, "disagree": 0, "too_close_to_tell": 2}, "on_each_pair's_order": {"agree": 4, "disagree": 0, "too_close_to_tell": 2}, "mean_difference": -0.055, "mean_absolute_difference_as_percent_of_the_mean_size": 28.6, "mean_absolute_difference_in_changes_between_members_as_percent_of_their_mean_size": 24.1}}}, {"quantity": "the reaction energy, in eV", "methods_and_checks": ["Plane-wave PAW DFT, with waves that fade out about a cutoff of 510 eV and end at 561, the one k-point (¼, ¼, ¼) and 0.01 eV of Gaussian smearing. A learned potential proposed each route, and r²SCAN and HSE06 each relaxed its ends and its elastic band, unless a member's note says otherwise. The other hybrids are single points on HSE06's path, and the other functionals on r²SCAN's. Each member has its own lowest route, so the partner atoms can differ, as well as what the series changes. A route has a start and an end. Each is this route's own local minimum, with the reactants or the products side by side, and their lowest form can lie well under it. A site alone was relaxed once from the clean stack's structure, with no search for lower forms. Against 10 measured activation energies of H₂'s reaction with dangling bonds and of the H's loss, with zero-point terms, HSE06 was 0.35 eV off on average (16% of their size). That missed our marks, but beat predicting no change between like cases. The others' mean misses were: HISS 0.36 eV (17%), r²SCAN 0.39 eV (18%). At the Si and Ge of a channel, its barriers counted from H₂ in the gas were on average 0.33 eV too low (21%), and its energies to free an H atom 0.48 eV too high (18%). Some of the measured barriers count from H₂ dissolved in the oxide, which could move that first error by 0.1 eV (6%) either way. Those are all in Si, SiGe, SiC or SiO₂, and no other material's, passivant's or step's energy was checked."], "members": [{"member": "HCl", "note": "In HSE06 and r²SCAN the program warned that an end may lie above its minimum, which would make the barrier from it too low. In HSE06 and r²SCAN an atom over 5 Å away moves by over 0.4 Å between the ends, so the energies may include a change in the stack itself.", "HSE06": 1.23, "HISS": 1.15, "LC-ωPBE": 0.92, "r²SCAN": 1.23, "r²SCAN+rVV10": 1.21, "RPBE": 1.43}, {"member": "HF", "note": "In HSE06 the path from the end has to climb at least 0.32 eV out of a well past the top, which is more than its barrier. So no rate is given that way. In HSE06 the path passes a well of at least 0.32 eV, so it is more than one step, and only one of its tops was climbed. In r²SCAN an atom over 5 Å away moves by over 0.4 Å between the ends, so the energies may include a change in the stack itself. In r²SCAN the end lies under 0.03 eV below the top, and so is hardly a minimum.", "HISS": 1.72, "LC-ωPBE": 1.55, "RPBE": 1.99}, {"member": "H₂", "note": "In r²SCAN the end lies under 0.03 eV below the top, and so is hardly a minimum.", "HSE06": 1.43, "HISS": 1.33, "LC-ωPBE": 1.18, "r²SCAN": 1.47, "r²SCAN+rVV10": 1.45, "RPBE": 1.7}]}, {"quantity": "the top's height over the separated reactants, with the site neutral, any molecule in the gas and any carrier at the band edge of Ge, in eV", "methods_and_checks": ["Plane-wave PAW DFT, with waves that fade out about a cutoff of 510 eV and end at 561, the one k-point (¼, ¼, ¼) and 0.01 eV of Gaussian smearing. A learned potential proposed each route, and r²SCAN and HSE06 each relaxed its ends and its elastic band, unless a member's note says otherwise. The other hybrids are single points on HSE06's path, and the other functionals on r²SCAN's. Each member has its own lowest route, so the partner atoms can differ, as well as what the series changes. A route has a start and an end. Each is this route's own local minimum, with the reactants or the products side by side, and their lowest form can lie well under it. A site alone was relaxed once from the clean stack's structure, with no search for lower forms. Against 10 measured activation energies of H₂'s reaction with dangling bonds and of the H's loss, with zero-point terms, HSE06 was 0.35 eV off on average (16% of their size). That missed our marks, but beat predicting no change between like cases. The others' mean misses were: HISS 0.36 eV (17%), r²SCAN 0.39 eV (18%). At the Si and Ge of a channel, its barriers counted from H₂ in the gas were on average 0.33 eV too low (21%), and its energies to free an H atom 0.48 eV too high (18%). Some of the measured barriers count from H₂ dissolved in the oxide, which could move that first error by 0.1 eV (6%) either way. Those are all in Si, SiGe, SiC or SiO₂, and no other material's, passivant's or step's energy was checked."], "members": [{"member": "HCl", "note": "In HSE06 and r²SCAN the program warned that an end may lie above its minimum, which would make the barrier from it too low. In HSE06 and r²SCAN an atom over 5 Å away moves by over 0.4 Å between the ends, so the energies may include a change in the stack itself.", "HSE06": 2.2, "HISS": 2.09, "LC-ωPBE": 2.14, "r²SCAN+rVV10": 1.56, "RPBE": 2.87}, {"member": "HF", "note": "In HSE06 the path from the end has to climb at least 0.32 eV out of a well past the top, which is more than its barrier. So no rate is given that way. In HSE06 the path passes a well of at least 0.32 eV, so it is more than one step, and only one of its tops was climbed. In r²SCAN an atom over 5 Å away moves by over 0.4 Å between the ends, so the energies may include a change in the stack itself. In r²SCAN the end lies under 0.03 eV below the top, and so is hardly a minimum."}, {"member": "H₂", "note": "In r²SCAN the end lies under 0.03 eV below the top, and so is hardly a minimum.", "HSE06": 1.62, "HISS": 1.51, "LC-ωPBE": 1.42, "r²SCAN": 1.56, "r²SCAN+rVV10": 1.45, "RPBE": 2.07}, {"member": "H₂O", "note": "In HSE06 and r²SCAN the step between the relaxed ends differs from its name, as Ge93–O194 is bonded at both ends. In HSE06 and r²SCAN the H that is given off ends bonded to Ge89, and not as a free atom. In HSE06 the program warned that an end may lie above its minimum, which would make the barrier from it too low. In HSE06 and r²SCAN an atom over 5 Å away moves by over 0.4 Å between the ends, so the energies may include a change in the stack itself. In HSE06 the path passes a well of at least 0.38 eV, so it is more than one step, and only one of its tops was climbed. In HSE06 the path dips at least 0.22 eV under its end on that side of the top, so the barrier from that dip is higher.", "HSE06": 1.75, "LC-ωPBE": 1.88, "r²SCAN": 1.43, "r²SCAN+rVV10": 1.22, "RPBE": 2.11}]}, {"quantity": "the reaction energy between the separated reactants and products, in eV", "methods_and_checks": ["Plane-wave PAW DFT, with waves that fade out about a cutoff of 510 eV and end at 561, the one k-point (¼, ¼, ¼) and 0.01 eV of Gaussian smearing. A learned potential proposed each route, and r²SCAN and HSE06 each relaxed its ends and its elastic band, unless a member's note says otherwise. The other hybrids are single points on HSE06's path, and the other functionals on r²SCAN's. Each member has its own lowest route, so the partner atoms can differ, as well as what the series changes. A route has a start and an end. Each is this route's own local minimum, with the reactants or the products side by side, and their lowest form can lie well under it. A site alone was relaxed once from the clean stack's structure, with no search for lower forms. Against 10 measured activation energies of H₂'s reaction with dangling bonds and of the H's loss, with zero-point terms, HSE06 was 0.35 eV off on average (16% of their size). That missed our marks, but beat predicting no change between like cases. The others' mean misses were: HISS 0.36 eV (17%), r²SCAN 0.39 eV (18%). At the Si and Ge of a channel, its barriers counted from H₂ in the gas were on average 0.33 eV too low (21%), and its energies to free an H atom 0.48 eV too high (18%). Some of the measured barriers count from H₂ dissolved in the oxide, which could move that first error by 0.1 eV (6%) either way. Those are all in Si, SiGe, SiC or SiO₂, and no other material's, passivant's or step's energy was checked."], "members": [{"member": "HCl", "note": "In HSE06 and r²SCAN the program warned that an end may lie above its minimum, which would make the barrier from it too low. In HSE06 and r²SCAN an atom over 5 Å away moves by over 0.4 Å between the ends, so the energies may include a change in the stack itself.", "HSE06": 1.81, "LC-ωPBE": 1.48, "r²SCAN": 1.7, "r²SCAN+rVV10": 1.46, "RPBE": 2.42}, {"member": "HF", "note": "In HSE06 the path from the end has to climb at least 0.32 eV out of a well past the top, which is more than its barrier. So no rate is given that way. In HSE06 the path passes a well of at least 0.32 eV, so it is more than one step, and only one of its tops was climbed. In r²SCAN an atom over 5 Å away moves by over 0.4 Å between the ends, so the energies may include a change in the stack itself. In r²SCAN the end lies under 0.03 eV below the top, and so is hardly a minimum.", "LC-ωPBE": 1.32, "r²SCAN": 1.58, "r²SCAN+rVV10": 1.5, "RPBE": 2.02}, {"member": "H₂", "note": "In r²SCAN the end lies under 0.03 eV below the top, and so is hardly a minimum.", "HSE06": 1.5, "HISS": 1.37, "LC-ωPBE": 1.23, "r²SCAN": 1.62, "r²SCAN+rVV10": 1.59, "RPBE": 1.85}]}]}